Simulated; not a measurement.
{"formula": "Zn4TeSe3", "space_group": "P-43m", "property": "core-level binding energy in X-ray photoemission", "of": {"line": "Te 3d5/2"}, "method": {"name": "HSE06 without the valence electrons' spin–orbit coupling, with a core electron taken out of one atom in a supercell of 32 atoms, and the valence electrons relaxed (ΔSCF)", "program": "dft", "known_error": "In our tests without moments, this calculation in HSE06 put 15 measured lines of elements past Ti too low by 0.4 to 2.8 eV, so only differences between one element's crystals should be set against measurements."}, "notes": ["The hole leaves the supercell charged. The DFT code adds 0.33 eV for its periodic images, with the electrons' permittivity of 6.8 that it gives in r²SCAN.", "Counted from the valence band's top, an energy tells as much of that top as of the atom's charge, and a spectrum that is counted from the Fermi level would lie higher.", "If the valence band's top is mainly of the p states of Te, spin–orbit coupling would raise it, and the energy with it, by tenths of an eV.", "The energies are the calculation's own, with no measured line to set their scale. In the supercell, the DFT code's search for a lower state of the electrons was off. Satellites, vibrations and surfaces are left out.", "The remaining notes are on the crystal's structure and ground state.", "The gap in r²SCAN+rVV10 is typically 20 to 30% too narrow, by our tests.", "With spin–orbit coupling a gap in r²SCAN+rVV10 is usually too narrow, so it needn't be nearer the real one than the gap without."], "structure": {"cell": {"a": 5.754}, "sites": [["Zn", "4e", 0.2591, 0.2591, 0.2591], ["Te", "1a", 0, 0, 0], ["Se", "3c", 0, 0.5, 0.5]], "relaxed_in": "r²SCAN+rVV10", "starting_structure": "an ordered model of a disordered alloy, made by putting other elements into a structure from the Materials Project or the Crystallography Open Database and relaxing it with the learned potential PET-OMat"}, "values": {"binding_energy_from_the_valence_band_top_eV": 568.79, "counted_from": "the valence band's top"}, "ground_state": {"method": "r²SCAN+rVV10", "program": "dft", "energy_above_hull_meV_per_atom": 20, "magnetic_order": "none"}, "notes_on_the_results": {"notes": ["The same calculation in plain r²SCAN gives 571.82 eV. Part of that difference is the core's own, and alike in all of the element's crystals."]}, "run_times": {"this_property": ["HSE06 single point (8 atoms, 108 k-points): 21 s on 16 vCPUs (AMD EPYC).", "r²SCAN DFPT permittivity and Born charges with their ground state (8 atoms, 5×5×5 k-mesh, 7×7×7 k-mesh for the density and further k-points of its own for the field's response): 69 s on 4 vCPUs (AMD EPYC).", "pydefect, image-charge correction: 3 s on 4 vCPUs (AMD EPYC).", "HSE06 ΔSCF core-level binding energy from a ground state and a spin-polarised core-hole run (32 atoms, 3×3×3 k-mesh): 11 min on 16 vCPUs (AMD EPYC).", "r²SCAN+rVV10 single point (8 atoms, 108 k-points): 7 s on 4 vCPUs (AMD EPYC).", "r²SCAN single point (8 atoms, 108 k-points): 8 s on 4 vCPUs (AMD EPYC).", "r²SCAN ΔSCF core-level binding energy from a ground state and a spin-polarised core-hole run (32 atoms, 3×3×3 k-mesh): 61 s on 16 vCPUs (AMD EPYC).", "Together these used 3.5 vCPU-hours."]}}